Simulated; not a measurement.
{"formula": "Bi3O4Cl", "space_group": "C2/c", "property": "relaxed structure and ground state", "method": {"name": "revPBE+D3", "program": "dft", "in_general": "The crystal is relaxed with density functional theory in a plane-wave PAW code, using revPBE+D3, with spin. That is revPBE, a GGA functional, with the D3(BJ) correction for dispersion forces. DFT starts from a learned potential's guess (PET-MAD or PET-OMat) where that lies near the starting structure, and from the starting structure too where the guess goes far. A few collinear magnetic orders are tried wherever a moment survives, and the relaxation keeps the starting symmetry unless such an order lowers it. All this is at 0 K, for perfectly ordered crystals, without zero-point energy, spin–orbit coupling or a Hubbard U.", "caveats": ["Spin–orbit coupling, which is left out, may narrow this gap. In our tests on 266 insulators with bismuth, pooled over methods from PBE and r²SCAN to hybrids and G₀W₀, it took 0.45 eV off the gap in the median, and up to 1.7."]}, "structure": {"cell": {"a": 19.12, "b": 5.687, "c": 5.695, "beta": 107.04}, "sites": [["Bi", "4e", 0, 0.7167, 0.25], ["Bi", "8f", 0.1473, 0.2136, 0.4339], ["O", "8f", 0.0699, 0.4456, 0.5055], ["O", "8f", 0.0907, 0.0345, 0.102], ["Cl", "4c", 0.25, 0.25, 0]], "relaxed_in": "revPBE+D3", "starting_structure": "a measured one from the Crystallography Open Database", "before_relaxation": {"space_group": "C2/c", "cell": {"a": 19.281, "b": 5.648, "c": 5.695, "beta": 105.65}, "sites": [["Bi", "4e", 0, 0.7075, 0.25], ["Bi", "8f", 0.1466, 0.2078, 0.4332], ["O", "8f", 0.0651, 0.4337, 0.4794], ["O", "8f", 0.0931, 0.0381, 0.1074], ["Cl", "4c", 0.25, 0.25, 0]]}}, "values": {"volume_Å3_per_atom": 18.5, "density_g_per_cm3": 8.15, "formation_energy_eV_per_atom": -1.262, "band_gap_eV": 2.29, "least_direct_gap_eV": 2.38, "magnetic_order": "none"}, "measured": ["Measured at an unlisted temperature: a = 19.281 Å, b = 5.648 Å, c = 5.695 Å and β = 105.65° (Zeitschrift für Kristallographie - New Crystal Structures 213, 695, 1998; COD 8101670). The relaxed volume is 0.9% smaller. In the measured cell, the relaxed fractional coordinates put every atom within 0.17 Å of its measured place."], "notes_on_the_results": {"notes": ["Relaxed Bi₃O₄Cl: space group C2/c, 16 atoms in the primitive cell, 18.50 Å³ per atom, 8.15 g/cm³", "Neighbours: Bi1 has 8 O at 2.27 to 2.80 Å. Bi2 has 3 O (1 at 2.11, 1 at 2.14 and 1 at 2.16 Å) and 4 Cl at 3.24 to 3.59 Å [distorted BiO₃ trigonal pyramid; 1 more O at 3.13 Å]. O1 has 3 Bi (1 at 2.11, 1 at 2.27 and 1 at 2.38 Å). O2 has 4 Bi (2 at 2.14 to 2.16 and 2 at 2.64 to 2.80 Å, the nearest two 121° apart). Cl has 8 Bi at 3.24 to 3.59 Å. The shortest Bi–Bi distance is 3.74 Å.", "Formation energy: −1.262 eV per atom, from rhombohedral Bi (space group R-3m), O₂ molecules and Cl₂ molecules.", "Magnetism: no moments survive from a start with parallel spins.", "Band gap (revPBE+D3): 2.29 eV, indirect, from the zone-boundary point k = (0.5, 0.5, 0) to the zone-boundary point k = (1, 0, 0). The least direct gap is 2.38 eV, at the zone-boundary point k = (1, 0, 0). Spin–orbit coupling, which is left out, may narrow this gap. In our tests on 266 insulators with bismuth, pooled over methods from PBE and r²SCAN to hybrids and G₀W₀, it took 0.45 eV off the gap in the median, and up to 1.7. Here k is in the reciprocal axes of the conventional cell."]}, "run_times": {"this_calculation": ["revPBE+D3 single point (16 atoms, 36 k-points, spin-polarised): 13 s on 4 vCPUs (AMD EPYC).", "revPBE+D3 relaxation (16 atoms, 36 k-points, 9 steps): 15 s on 4 vCPUs (AMD EPYC).", "revPBE+D3 relaxation (16 atoms, 128 k-points, 2 steps): 9 s on 16 vCPUs (AMD EPYC).", "revPBE+D3 single point with band energies (16 atoms, 32 k-points, bands at 85 k-points): 15 s on 16 vCPUs (AMD EPYC).", "revPBE+D3 single point with band energies (16 atoms, 32 k-points, bands at 27 k-points): 7 s on 4 vCPUs (AMD EPYC).", "s-dftd3, D3 dispersion energies at several volumes (16 atoms): 1 s on 4 vCPUs (AMD EPYC).", "Together these used 8.8 vCPU-minutes."]}}